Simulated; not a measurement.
{"series": "Core levels after adsorption of acetone on Ru(0001)", "what_changes": "how the surface is ended", "about": "These values are gathered from the members' own records, and the series may have further members that aren't given here. A pair of members is compared in the methods that have both. The methods disagree on it if two put it in opposite orders, each by more than any stated margin, and it's otherwise too close to tell if one is within that margin. Signs are counted likewise. A percentage is null where the mean size is within the margin. Agreement between methods doesn't show that they're right.", "quantities": [{"quantity": "O 1s binding energy from the Fermi level, in eV", "methods_and_checks": ["Plane-wave PAW DFT in VASP 6.6.1, as the difference of total energies with and without a core hole, corrected on a surface for the hole's periodic images. Each functional takes the same structure, which r²SCAN+rVV10 in our DFT code relaxed, mostly from a learned potential's proposal. Each element's binding energies are tied to one measured line, so the functionals' agreement on their size shows little, and it's their changes between members that test them. The runs have a frozen core, and on our test molecules r²SCAN's 2p shifts of Al, Si, P and S were on average 6 to 7% larger than all-electron PySCF's, by up to 0.6 eV, and some metals' were off by as large a share or more. A small shift whose initial- and final-state parts nearly cancel can be off by a larger one. A member with unlike atoms of an element gives the sort that its note names. Unless the quantity names an element, that atom can be of another element from one member to the next, as the one that binds comes first. Outside metals each face has its own zero, its vacuum level, so a change of binding energy between faces includes that of their potentials, and spectra wouldn't show it as it stands. Members can differ in their site and coverage, and their own records have the known errors."], "members": [{"member": "bare Ru(0001)", "note": "1s of O in acetone, bonded to C, and to 3 Ru of the surface", "r²SCAN": 531.54, "RPBE": 531.57, "PBEsol": 531.79}, {"member": "Ru(0001), with a quarter layer of O in hcp hollows (2×2)", "note": "1s of O in acetone, bonded to C, and to Ru of the surface", "r²SCAN": 531.96, "RPBE": 531.84, "PBEsol": 532.0}], "agreement": {"margin": 0.1, "all methods": {"on_each_member's_sign": {"agree": 2, "disagree": 0}, "on_each_pair's_order": {"agree": 1, "disagree": 0}}, "RPBE against r²SCAN": {"on_each_member's_sign": {"agree": 2, "disagree": 0}, "on_each_pair's_order": {"agree": 1, "disagree": 0}, "mean_difference": -0.045, "mean_absolute_difference_as_percent_of_the_mean_size": 0.0, "mean_absolute_difference_in_changes_between_members_as_percent_of_their_mean_size": 35.7}, "PBEsol against r²SCAN": {"on_each_member's_sign": {"agree": 2, "disagree": 0}, "on_each_pair's_order": {"agree": 1, "disagree": 0}, "mean_difference": 0.145, "mean_absolute_difference_as_percent_of_the_mean_size": 0.0, "mean_absolute_difference_in_changes_between_members_as_percent_of_their_mean_size": 50.0}}}, {"quantity": "shift from free acetone's O bonded to C, in eV", "methods_and_checks": ["Plane-wave PAW DFT in VASP 6.6.1, as the difference of total energies with and without a core hole, corrected on a surface for the hole's periodic images. Each functional takes the same structure, which r²SCAN+rVV10 in our DFT code relaxed, mostly from a learned potential's proposal. Each element's binding energies are tied to one measured line, so the functionals' agreement on their size shows little, and it's their changes between members that test them. The runs have a frozen core, and on our test molecules r²SCAN's 2p shifts of Al, Si, P and S were on average 6 to 7% larger than all-electron PySCF's, by up to 0.6 eV, and some metals' were off by as large a share or more. A small shift whose initial- and final-state parts nearly cancel can be off by a larger one. A member with unlike atoms of an element gives the sort that its note names. Unless the quantity names an element, that atom can be of another element from one member to the next, as the one that binds comes first. Outside metals each face has its own zero, its vacuum level, so a change of binding energy between faces includes that of their potentials, and spectra wouldn't show it as it stands. Members can differ in their site and coverage, and their own records have the known errors."], "members": [{"member": "bare Ru(0001)", "note": "1s of O in acetone, bonded to C, and to 3 Ru of the surface; counted from free acetone's O bonded to C", "r²SCAN": -1.19, "RPBE": -1.31, "PBEsol": -0.93}, {"member": "Ru(0001), with a quarter layer of O in hcp hollows (2×2)", "note": "1s of O in acetone, bonded to C, and to Ru of the surface; counted from free acetone's O bonded to C", "r²SCAN": -0.61, "RPBE": -0.89, "PBEsol": -0.59}], "agreement": {"margin": 0.1, "all methods": {"on_each_member's_sign": {"agree": 2, "disagree": 0}, "on_each_pair's_order": {"agree": 1, "disagree": 0}}, "RPBE against r²SCAN": {"on_each_member's_sign": {"agree": 2, "disagree": 0}, "on_each_pair's_order": {"agree": 1, "disagree": 0}, "mean_difference": -0.2, "mean_absolute_difference_as_percent_of_the_mean_size": 22.2, "mean_absolute_difference_in_changes_between_members_as_percent_of_their_mean_size": 27.6}, "PBEsol against r²SCAN": {"on_each_member's_sign": {"agree": 2, "disagree": 0}, "on_each_pair's_order": {"agree": 1, "disagree": 0}, "mean_difference": 0.14, "mean_absolute_difference_as_percent_of_the_mean_size": 15.6, "mean_absolute_difference_in_changes_between_members_as_percent_of_their_mean_size": 41.4}}}, {"quantity": "C 1s binding energy from the Fermi level, in eV", "methods_and_checks": ["Plane-wave PAW DFT in VASP 6.6.1, as the difference of total energies with and without a core hole, corrected on a surface for the hole's periodic images. Each functional takes the same structure, which r²SCAN+rVV10 in our DFT code relaxed, mostly from a learned potential's proposal. Each element's binding energies are tied to one measured line, so the functionals' agreement on their size shows little, and it's their changes between members that test them. The runs have a frozen core, and on our test molecules r²SCAN's 2p shifts of Al, Si, P and S were on average 6 to 7% larger than all-electron PySCF's, by up to 0.6 eV, and some metals' were off by as large a share or more. A small shift whose initial- and final-state parts nearly cancel can be off by a larger one. A member with unlike atoms of an element gives the sort that its note names. Unless the quantity names an element, that atom can be of another element from one member to the next, as the one that binds comes first. Outside metals each face has its own zero, its vacuum level, so a change of binding energy between faces includes that of their potentials, and spectra wouldn't show it as it stands. Members can differ in their site and coverage, and their own records have the known errors."], "members": [{"member": "bare Ru(0001)", "note": "1s of C in acetone, bonded to O and 2 C, and to Ru of the surface", "r²SCAN": 285.19, "RPBE": 285.19, "PBEsol": 285.35}, {"member": "Ru(0001), with a quarter layer of O in hcp hollows (2×2)", "note": "1s of C in acetone, bonded to O and 2 C", "r²SCAN": 285.89, "RPBE": 285.71, "PBEsol": 285.89}], "agreement": {"margin": 0.1, "all methods": {"on_each_member's_sign": {"agree": 2, "disagree": 0}, "on_each_pair's_order": {"agree": 1, "disagree": 0}}, "RPBE against r²SCAN": {"on_each_member's_sign": {"agree": 2, "disagree": 0}, "on_each_pair's_order": {"agree": 1, "disagree": 0}, "mean_difference": -0.09, "mean_absolute_difference_as_percent_of_the_mean_size": 0.0, "mean_absolute_difference_in_changes_between_members_as_percent_of_their_mean_size": 25.7}, "PBEsol against r²SCAN": {"on_each_member's_sign": {"agree": 2, "disagree": 0}, "on_each_pair's_order": {"agree": 1, "disagree": 0}, "mean_difference": 0.08, "mean_absolute_difference_as_percent_of_the_mean_size": 0.0, "mean_absolute_difference_in_changes_between_members_as_percent_of_their_mean_size": 22.9}}}, {"quantity": "shift from free acetone's C bonded to O and 2 C, in eV", "methods_and_checks": ["Plane-wave PAW DFT in VASP 6.6.1, as the difference of total energies with and without a core hole, corrected on a surface for the hole's periodic images. Each functional takes the same structure, which r²SCAN+rVV10 in our DFT code relaxed, mostly from a learned potential's proposal. Each element's binding energies are tied to one measured line, so the functionals' agreement on their size shows little, and it's their changes between members that test them. The runs have a frozen core, and on our test molecules r²SCAN's 2p shifts of Al, Si, P and S were on average 6 to 7% larger than all-electron PySCF's, by up to 0.6 eV, and some metals' were off by as large a share or more. A small shift whose initial- and final-state parts nearly cancel can be off by a larger one. A member with unlike atoms of an element gives the sort that its note names. Unless the quantity names an element, that atom can be of another element from one member to the next, as the one that binds comes first. Outside metals each face has its own zero, its vacuum level, so a change of binding energy between faces includes that of their potentials, and spectra wouldn't show it as it stands. Members can differ in their site and coverage, and their own records have the known errors."], "members": [{"member": "bare Ru(0001)", "note": "1s of C in acetone, bonded to O and 2 C, and to Ru of the surface; counted from free acetone's C bonded to O and 2 C", "r²SCAN": -3.47, "RPBE": -3.44, "PBEsol": -3.17}, {"member": "Ru(0001), with a quarter layer of O in hcp hollows (2×2)", "note": "1s of C in acetone, bonded to O and 2 C; counted from free acetone's C bonded to O and 2 C", "r²SCAN": -2.6, "RPBE": -2.77, "PBEsol": -2.5}], "agreement": {"margin": 0.1, "all methods": {"on_each_member's_sign": {"agree": 2, "disagree": 0}, "on_each_pair's_order": {"agree": 1, "disagree": 0}}, "RPBE against r²SCAN": {"on_each_member's_sign": {"agree": 2, "disagree": 0}, "on_each_pair's_order": {"agree": 1, "disagree": 0}, "mean_difference": -0.07, "mean_absolute_difference_as_percent_of_the_mean_size": 3.3, "mean_absolute_difference_in_changes_between_members_as_percent_of_their_mean_size": 23.0}, "PBEsol against r²SCAN": {"on_each_member's_sign": {"agree": 2, "disagree": 0}, "on_each_pair's_order": {"agree": 1, "disagree": 0}, "mean_difference": 0.2, "mean_absolute_difference_as_percent_of_the_mean_size": 6.6, "mean_absolute_difference_in_changes_between_members_as_percent_of_their_mean_size": 23.0}}}, {"quantity": "shift from free acetone's C bonded to 3 H and C, in eV", "methods_and_checks": ["Plane-wave PAW DFT in VASP 6.6.1, as the difference of total energies with and without a core hole, corrected on a surface for the hole's periodic images. Each functional takes the same structure, which r²SCAN+rVV10 in our DFT code relaxed, mostly from a learned potential's proposal. Each element's binding energies are tied to one measured line, so the functionals' agreement on their size shows little, and it's their changes between members that test them. The runs have a frozen core, and on our test molecules r²SCAN's 2p shifts of Al, Si, P and S were on average 6 to 7% larger than all-electron PySCF's, by up to 0.6 eV, and some metals' were off by as large a share or more. A small shift whose initial- and final-state parts nearly cancel can be off by a larger one. A member with unlike atoms of an element gives the sort that its note names. Unless the quantity names an element, that atom can be of another element from one member to the next, as the one that binds comes first. Outside metals each face has its own zero, its vacuum level, so a change of binding energy between faces includes that of their potentials, and spectra wouldn't show it as it stands. Members can differ in their site and coverage, and their own records have the known errors."], "members": [{"member": "bare Ru(0001)", "note": "1s of C in acetone, bonded to 3 H and C; counted from free acetone's C bonded to 3 H and C", "r²SCAN": -1.67, "RPBE": -1.78, "PBEsol": -1.61}, {"member": "Ru(0001), with a quarter layer of O in hcp hollows (2×2)", "note": "1s of C in acetone, bonded to 3 H and C; counted from free acetone's C bonded to 3 H and C", "r²SCAN": -0.93, "RPBE": -1.09, "PBEsol": -0.96}], "agreement": {"margin": 0.1, "all methods": {"on_each_member's_sign": {"agree": 2, "disagree": 0}, "on_each_pair's_order": {"agree": 1, "disagree": 0}}, "RPBE against r²SCAN": {"on_each_member's_sign": {"agree": 2, "disagree": 0}, "on_each_pair's_order": {"agree": 1, "disagree": 0}, "mean_difference": -0.135, "mean_absolute_difference_as_percent_of_the_mean_size": 10.4, "mean_absolute_difference_in_changes_between_members_as_percent_of_their_mean_size": 6.8}, "PBEsol against r²SCAN": {"on_each_member's_sign": {"agree": 2, "disagree": 0}, "on_each_pair's_order": {"agree": 1, "disagree": 0}, "mean_difference": 0.015, "mean_absolute_difference_as_percent_of_the_mean_size": 3.5, "mean_absolute_difference_in_changes_between_members_as_percent_of_their_mean_size": 12.2}}}, {"quantity": "shift from the substrate's own line, of a surface atom that the species has changed, in eV", "methods_and_checks": ["Plane-wave PAW DFT in VASP 6.6.1, as the difference of total energies with and without a core hole, corrected on a surface for the hole's periodic images. Each functional takes the same structure, which r²SCAN+rVV10 in our DFT code relaxed, mostly from a learned potential's proposal. Each element's binding energies are tied to one measured line, so the functionals' agreement on their size shows little, and it's their changes between members that test them. The runs have a frozen core, and on our test molecules r²SCAN's 2p shifts of Al, Si, P and S were on average 6 to 7% larger than all-electron PySCF's, by up to 0.6 eV, and some metals' were off by as large a share or more. A small shift whose initial- and final-state parts nearly cancel can be off by a larger one. A member with unlike atoms of an element gives the sort that its note names. Unless the quantity names an element, that atom can be of another element from one member to the next, as the one that binds comes first. Outside metals each face has its own zero, its vacuum level, so a change of binding energy between faces includes that of their potentials, and spectra wouldn't show it as it stands. Members can differ in their site and coverage, and their own records have the known errors."], "members": [{"member": "bare Ru(0001)", "note": "3d5/2 of surface Ru bonded to 9 Ru, and to C and O of the species", "r²SCAN": -0.13, "RPBE": -0.12, "PBEsol": -0.12}, {"member": "Ru(0001), with a quarter layer of O in hcp hollows (2×2)", "note": "3d5/2 of surface Ru bonded to 9 Ru, and to O of the species", "r²SCAN": -0.25, "RPBE": -0.22, "PBEsol": -0.19}], "agreement": {"margin": 0.1, "all methods": {"on_each_member's_sign": {"agree": 2, "disagree": 0}, "on_each_pair's_order": {"agree": 0, "disagree": 0, "too_close_to_tell": 1}}, "RPBE against r²SCAN": {"on_each_member's_sign": {"agree": 2, "disagree": 0}, "on_each_pair's_order": {"agree": 0, "disagree": 0, "too_close_to_tell": 1}, "mean_difference": 0.02, "mean_absolute_difference_as_percent_of_the_mean_size": 10.5, "mean_absolute_difference_in_changes_between_members_as_percent_of_their_mean_size": 16.7}, "PBEsol against r²SCAN": {"on_each_member's_sign": {"agree": 2, "disagree": 0}, "on_each_pair's_order": {"agree": 0, "disagree": 0, "too_close_to_tell": 1}, "mean_difference": 0.035, "mean_absolute_difference_as_percent_of_the_mean_size": 18.4, "mean_absolute_difference_in_changes_between_members_as_percent_of_their_mean_size": 41.7}}}]}